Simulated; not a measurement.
{"formula": "Ba8Sr2Zn", "space_group": "Immm", "property": "Bader charges", "method": {"name": "r²SCAN, with Bader's analysis of the density", "program": "our DFT code", "known_error": "In our tests on over 100 crystals, our DFT code's and VASP's mean charges of an element differed by 0.01 e in the median, and by about 0.3 e at most, in perchlorates, where our DFT code's match a calculation with all the electrons."}, "notes": ["Sites are numbered by element in the order of the structure's list, and are given only where an element's atoms differ by 0.05 e or more.", "A Bader charge is not an oxidation state: in a salt it's usually smaller, and in an alloy it also counts how the atoms share the space.", "Our own script averages the atoms' charges, and gives any maximum of the density on a bond between two like atoms of a non-metal or metalloid to those atoms.", "Electrons between the atoms, as in an electride, count as an atom's unless the density has a maximum there.", "The remaining notes are on the crystal's structure and ground state.", "r²SCAN can give a metal moments that are too large, or that the real one lacks, and can choose the wrong order."], "caution": "The crystal's structure or ground state is in some doubt; see the notes after the results.", "structure": {"cell": {"a": 6.909, "b": 8.809, "c": 21.39}, "sites": [["Ba", "4g", 0, 0.2344, 0], ["Ba", "4i", 0, 0, 0.1945], ["Ba", "8l", 0, 0.2515, 0.3801], ["Sr", "4j", 0.5, 0, 0.3085], ["Zn", "2b", 0, 0.5, 0.5]], "relaxed_in": "r²SCAN", "starting_structure": "a calculated one from the Alexandria database"}, "values": {"mean_charges_e": {"Ba": 0.41, "Sr": -0.68, "Zn": -1.89}, "charges_of_unlike_sites_e": {"Ba1": 0.52, "Ba2": 0.28, "Ba3": 0.41}, "mean_basin_volumes_Å3": {"Ba": 54.8, "Sr": 75.7, "Zn": 61.0}}, "ground_state": {"method": "r²SCAN", "program": "our DFT code", "energy_above_hull_meV_per_atom": 36, "magnetic_order": "ferromagnetic", "kind_of_order_is_decided_in_this_method": false}, "notes_on_the_results": {"notes": ["The remaining notes are on the crystal's structure and ground state.", "The crystal's relaxation began in space group C2/m with 11 atoms in the primitive cell, and ended within 0.03 Å of the higher symmetry of space group Immm.", "The magnetic order is undecided, since no order with opposed spins was tried."]}, "run_times": {"this_property": ["Our DFT code, r²SCAN single point with Bader charges (11 atoms, 144 k-points, spin-polarised): 2.3 min on 16 vCPUs (AMD EPYC)."]}}